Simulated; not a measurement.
{"formula": "VIr", "space_group": "Cmmm", "property": "relaxed structure and ground state", "method": {"name": "BLYP", "program": "dft", "in_general": "The crystal is relaxed with density functional theory in a plane-wave PAW code, using BLYP, a GGA functional, with spin. DFT starts from a learned potential's guess (PET-MAD or PET-OMat) where that lies near the starting structure, and from the starting structure too where the guess goes far. A few collinear magnetic orders are tried wherever a moment survives, and the relaxation keeps the starting symmetry unless such an order lowers it. All this is at 0 K, for perfectly ordered crystals, without zero-point energy, spin–orbit coupling, a Hubbard U or long-range dispersion forces."}, "values": {"volume_Å3_per_atom": 14.41, "density_g_per_cm3": 14.01, "formation_energy_eV_per_atom": -0.562, "band_gap_eV": 0.0, "magnetic_order": "none"}, "structure": {"cell": {"a": 5.887, "b": 6.853, "c": 2.857}, "sites": [["V", "4g", 0.2022, 0, 0], ["Ir", "4j", 0, 0.2835, 0.5]], "relaxed_in": "BLYP", "starting_structure": "a measured one from the Crystallography Open Database", "before_relaxation": {"space_group": "Cmmm", "cell": {"a": 5.791, "b": 6.756, "c": 2.796}, "sites": [["V", "4g", 0.22, 0, 0], ["Ir", "4j", 0, 0.28, 0.5]]}}, "measured": ["Measured at an unlisted temperature: a = 5.791 Å, b = 6.756 Å and c = 2.796 Å (Giessen and Grant, Acta Crystallographica 18, 1080, 1965; COD 2310206). The relaxed volume is 5.4% larger. In the measured cell, the relaxed fractional coordinates put every atom within 0.11 Å of its measured place."], "notes_on_the_results": {"notes": ["Relaxed VIr: space group Cmmm, 4 atoms in the primitive cell, 14.41 Å³ per atom, 14.01 g/cm³", "Neighbours: V has 3 V (1 at 2.38 and 2 at 2.86 Å) and 8 Ir (4 at 2.69 and 4 at 2.70 Å). Ir has 8 V (4 at 2.69 and 4 at 2.70 Å) and 5 Ir (2 at 2.86, 1 at 2.97 and 2 at 2.98 Å).", "Formation energy: −0.562 eV per atom, from bcc V (space group Im-3m) and fcc Ir (space group Fm-3m).", "Magnetism: no moments. No lower state came from starting with parallel or opposed spins.", "Band gap (BLYP): none, so it is a metal. The density of states at the Fermi level, averaged over about 0.1 eV, is 0.60 per eV per atom."]}, "run_times": {"this_calculation": ["BLYP single point, 11 runs: from 4 s (4 atoms, 576 k-points, light settings) to 15 s (8 atoms, 300 k-points, spin-polarised, light settings) on 4 vCPUs (AMD EPYC), summing to 91 s.", "BLYP relaxation (4 atoms, 686 k-points, 8 steps): 13 s on 4 vCPUs (AMD EPYC).", "BLYP relaxation (4 atoms, 3,744 k-points, 6 steps): 9 s on 16 vCPUs (AMD EPYC).", "BLYP single point with band energies (4 atoms, 784 k-points, bands at 553 k-points): 14 s on 4 vCPUs (AMD EPYC).", "Together these used 10 vCPU-minutes."]}}